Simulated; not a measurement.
{"formula": "AgInO2", "space_group": "R-3m", "property": "point defect", "of": {"defect": "interstitial Ag"}, "method": {"name": "DD-RSH-CAM supercell at one k-point, with the atoms held where r²SCAN left them after a search in PBEsol, and corrected for its size", "program": "VASP 6.6.1, with our DFT code for the band gap and the permittivities, and pydefect 0.10.1 for the correction", "known_error": "This sort of defect wasn't checked systematically, but donors' levels deeper than 0.1 eV were 0.4 eV from measured ones on average, and anion vacancies' 0.2 eV."}, "notes": ["Charges from +3 to −1 were calculated, in a supercell of 64 atoms whose images lie 9.9 Å apart. There, at one k-point, VASP relaxed eight defect structures with PBEsol, and then, with r²SCAN, the best at each charge that the defect held. A relaxation stops, often at its first step in the second functional, once it is predicted to gain under 4 meV more in the first or 8 meV in the second, and that gain is counted. One that runs out of steps may have up to 50 meV left. The size correction (after Kumagai and Oba) uses a static permittivity of 7.4 to 9.0 by axis.", "Where Ag has a partly filled d or f shell, its levels are less sure, since its structures and spins are r²SCAN's, and a hybrid too can misplace such a shell.", "Only a few of its possible places were calculated, so a lower one may have been missed. Only the nearest neighbours are listed, so longer bonds may be left out.", "The remaining notes are on the crystal's structure and ground state.", "r²SCAN puts Cu's and Ag's filled d levels too high, so such a compound's gap is typically 0.8 to 1.5 eV too narrow, and can close."], "caution": "Some of these results are doubtful; see the notes after them.", "structure": {"cell": {"a": 3.284, "c": 18.951}, "sites": [["Ag", "3a", 0, 0, 0], ["In", "3b", 0, 0, 0.5], ["O", "6c", 0, 0, 0.11]], "relaxed_in": "r²SCAN", "starting_structure": "a measured one from the Crystallography Open Database"}, "values": {"host_band_gap_eV": 2.36, "stable_charges": [1, 0], "transition_levels": [{"charges": "+1/0", "above_valence_band_eV": 2.3, "below_conduction_band_eV": 0.06, "kind": "shallow donor"}]}, "ground_state": {"method": "r²SCAN", "program": "our DFT code", "energy_above_hull_meV_per_atom": 0, "magnetic_order": "none"}, "notes_on_the_results": {"notes": ["VASP then ran DD-RSH-CAM on two of the defect's structures and on the perfect cell, with the atoms held. Those are the states that were stable in r²SCAN or might become so, and the hybrid hasn't tested any other charge. The valence-band top is the perfect cell's highest level, moved by r²SCAN's step from its k-point to the true top, and the gap of 2.4 eV is DD-RSH-CAM's by our DFT code. DD-RSH-CAM's share of exact exchange falls from 100% at short range to 20% at long range, which is the inverse of the crystal's electronic permittivity, and is half way between at 0.3 Å.", "As the Fermi level rises through the gap, the defect's charge goes from +1 to 0. (+1/0) is shallow: no deeper state of its electron was found, and a hydrogen-like model with a calculated band mass of 0.32 free-electron masses binds it by roughly 0.062 eV. No negative state was found to be stable in the gap.", "Counting from the valence-band top, the study from r²SCAN's energies, in HSE06's gap of 1.6 eV, has (+1/0) shallow, about 0.062 eV from its own band's edge by a hydrogen-like model.", "At a charge of +1, it has 4 O at 2.38 to 2.83 Å and 3 Ag at 2.58 to 2.64 Å, and one Ag atom has moved 1.0 Å away from it.", "A shallow level's depth isn't the hybrid's own, since the model takes its mass and permittivity from the study in r²SCAN. In our tests on nine oxides of Zn, Cd or main-group metals, DD-RSH-CAM's gap was always wider than the measured one, by 0.7 eV on average. So this gap may be too wide, and levels may lie nearer one edge or both than is given."]}, "run_times": {"this_property": ["Our DFT code, r²SCAN DFPT permittivity and Born charges with their ground state (4 atoms, 256 k-points, 256-point k-mesh for the field's response in a reduced basis): 2.1 min on 4 vCPUs (Intel Xeon).", "Our DFT code, RPA@r²SCAN dielectric matrix at one q-point with its ground state (4 atoms, 16 k-points, 530 empty bands, 150 eV screening cutoff): 2 s on 4 vCPUs (AMD EPYC).", "Our DFT code, DD-RSH-CAM single point (4 atoms, 256 k-points): 11 s on 16 vCPUs (AMD EPYC).", "Our DFT code, DD-RSH-CAM's screened stand-in single point with band energies (4 atoms, 256 k-points, bands at 3 k-points): 25 s on 16 vCPUs (AMD EPYC).", "Our DFT code, r²SCAN single point (4 atoms, 196 k-points): 3 s on 4 vCPUs (AMD EPYC).", "Our DFT code, HSE06 single point with band energies (4 atoms, 256 k-points, bands at 3 k-points): 82 s on 16 vCPUs (Intel Xeon).", "Our DFT code, r²SCAN single point with band energies (4 atoms, 432 k-points, bands at 4 k-points): 4 s on 4 vCPUs (Intel Xeon).", "Our DFT code, r²SCAN DFPT Γ-point phonons, permittivity and Born charges with their ground state (4 atoms, 256 k-points, 256-point k-mesh for the field's response in a reduced basis): 5.4 min on 4 vCPUs (Intel Xeon).", "pydefect, finite-size charge corrections, 9 runs: 2 to 3 s each on 4 vCPUs (AMD EPYC), summing to 19 s.", "Its runs, timed or not, include those on the perfect crystal, and the semilocal search for the defect's structures."]}}